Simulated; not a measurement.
{"title": "On amorphous AlF₃, Zn(C₂H₅)₂ hands one C₂H₅ to one Al atom, and leaves with one of the surface's halogen atoms", "sort": "barrier of a ligand exchange", "process": "A model of a step in thermal atomic layer etching. Materials and reagents are varied systematically, so this pair needn't be a known or workable etch.", "equation": "F* + Zn(C₂H₅)₂ → C₂H₅* + ZnF(C₂H₅)", "notation": "A star marks what is bound to the surface. Each gas is the one written molecule, though some would condense or form dimers, as those of Al and Ga do strongly.", "surface": "amorphous AlF₃. The reacting atom is one of the top Al atoms, chosen for its low coordination. It starts with 5 F as neighbours, of which 1 F is terminal. Only paths that hand the ligand to that atom were searched.", "series": [{"series": "On fluorides and fluorinated surfaces, Zn(C₂H₅)₂ hands one C₂H₅ to a metal atom, and leaves with one of the surface's halogen atoms", "what_changes": "the surface", "here": "amorphous AlF₃"}, {"series": "On surfaces of AlF₃, Zn(C₂H₅)₂ hands one C₂H₅ to a metal atom, and leaves with one of the surface's halogen atoms", "what_changes": "the face or the site", "here": "amorphous AlF₃"}], "method": {"slab": "The slab is the lowest of 16 melts that were quenched within about 25 ps by the learned potential PET-MAD with D3(BJ). Both its sides were relaxed in r²SCAN+rVV10 before its lowest atoms were held. For this record DFT relaxed all but the 46 held atoms of the slab's 104 (Al₂₆F₇₈), in a periodic cell of 11.80 by 11.80 Å at 90° (1.39 nm²) that is 27.5 Å high.", "dft": "Plane-wave PAW DFT, with a cutoff of 570 eV (around which the plane waves fade out), the Γ point alone, Gaussian smearing of 0.02 eV and a dipole correction. Each gas is one molecule in a box, at the same cutoff. Structures were converged on r²SCAN+rVV10's own forces, to 0.03 eV/Å unless a doubt says otherwise, by our optimiser, in which a learned potential only chooses the next point. Each energy is then a single point with a search for lower electronic states, magnetic ones included. The values in HSE06-D3(BJ), rev-vdW-DF2, RPBE and ωB97M-V are such single points on r²SCAN+rVV10's structures, and not those methods' own minima or saddles. RPBE has no dispersion term, so can put a state that dispersion binds, as it does a large adsorbed molecule, far too high.", "search": "Paths were searched with the potential PET-MAD (PET-MAD-S 1.6, learned from r²SCAN without spin), with D3(BJ) added. From 30 choices of reacting atoms it relaxed 224 poses with the bonds half made, tried to climb from 44 of them to saddles, and drove the bonds from 20 other starts, and found 35 paths, repeats included. The choices were of these sorts: Zn goes to a terminal F of the same Al atom; Zn goes to a bridging F of the same Al atom; Zn goes to a bridging F that isn't bonded to that Al atom. 3 of the lowest paths were then tried in the DFT run that gave the path that was first chosen. Each saddle has a negative curvature in DFT, and was followed down on both sides. A lower path, or another reaction altogether, may exist. Any barrier between the gas and the path's start wasn't searched for in DFT. Where a path's products lie above its saddle, it was ranked mostly by their energy in the potential. The potential also searched for deeper bound states, from about 30 starts in which the ligand had already passed. DFT relaxed the adsorbed complex from a given start, which was a minimum of the path that was first chosen.", "zero_point_terms": "They are harmonic, from the vibrations of 17 atoms at and around the reacting bonds, with all the others held. None is given for a value whose free molecule isn't wholly among those atoms.", "warnings": "The optimiser's points go through the program's interface for dynamics, which can warn of a trajectory's energy whenever the search jumps to an unrelated structure. A real change of electronic state at a given structure shows against its single point, and is then listed as a doubt."}, "known_errors": ["This sort missed our check against the temperatures at which chlorosilanes begin to exchange Cl for F on fluoride powders, which tests only an order. Over 14 cases, the path's highest point over the free reagent in r²SCAN+rVV10 put 16 of 22 like pairs (73%) in the measured order, where the mark was 75% and chance gives 50%. No other reagent or sort of surface was tested. Si(CH₃)₄, which doesn't react, lay above SiCl₄ on 5 of the 5 fluorides that have both values, where the mark was 5 of 6. No single step's measured barrier was found.", "A search with twice the effort and another seed led DFT to a highest saddle or a product over 0.1 eV lower in 8 of 28 repeated cases (by up to 1.19 eV), and to another sort of outcome in 3. On bare oxides alone, it found a lower one in 4 of 7. A finer k-mesh changed 14 cases' energies by 0.003 eV on average (0.4% of their mean size), and by at most 0.01.", "Molecules and crystals passed our check of the changes between like cases, against measured or tabulated enthalpies, which include the vibrations that these energies lack. r²SCAN+rVV10's mean errors, with their shares of the enthalpies' mean size, were 0.17 eV (5%) for 19 sublimations of halides, 0.10 eV (9%) for 13 gaseous dimers and adducts, 0.31 eV (33%) for 9 gas reactions that each exchange two to four F for Cl (half of it from InF₃ alone) and 0.33 eV (35%) for 4 reactions that form gaseous acetylacetonates. In the first two groups its values mostly lie above the enthalpies. On r²SCAN+rVV10's structures the four shares were 4, 8, 50 and 52% in HSE06-D3(BJ); 11, 10, 39 and 46% in rev-vdW-DF2; 43, 42, 41 and 53% in RPBE; 4, 5, 35 and 24% in ωB97M-V.", "Energies are electronic ones, extrapolated to no smearing, with no zero-point, thermal or entropy terms and no spin–orbit coupling. They hold for this slab and coverage, and the slab's size wasn't varied for this case."], "doubts": ["An amorphous surface has many unlike sites, and this is one site of one small model.", "Some of these results are doubtful; see the notes after them."], "reacting_bonds": {"site_and_mechanism": "Zn goes to a terminal F of the same Al atom", "bonds_to_form": ["C106–Al17", "Zn105–F99"], "bonds_to_break": ["Zn105–C106"], "bonds_free_to_break_or_stay": ["F99–Al17"]}, "outcome": "Two saddles were found on the path. This path's largest rise is from the adsorbed complex to the products apart. Off this path, a larger rise is the leaving molecule's desorption (with any later settling of the surface), after the exchange, from the most strongly bound state that a separate search found. ", "values": [{"quantity": "barrier", "definition": "The energy of saddle 2 less that of the adsorbed complex. It's the path's largest rise from a minimum to a later saddle. The path itself starts 0.20 eV above the latter, and no barrier between those two was calculated.", "eV": {"r²SCAN+rVV10": 0.75, "HSE06-D3(BJ)": 0.8, "rev-vdW-DF2": 0.67, "RPBE": 0.56, "ωB97M-V": 0.71}, "agreement": "The slab's 4 methods with dispersion span 0.13 eV, or 17% of r²SCAN+rVV10's value.", "zero_point_term_to_add_eV": {"r²SCAN+rVV10": -0.03}}, {"quantity": "saddle's energy from the gas", "definition": "The energy of saddle 2 less that of the reactants apart. It's negative where the saddle lies below the gas's level.", "eV": {"r²SCAN+rVV10": -0.28, "HSE06-D3(BJ)": -0.17, "rev-vdW-DF2": -0.05, "RPBE": 0.84, "ωB97M-V": -0.27}, "agreement": "The slab's 4 methods with dispersion agree on the sign, and span 0.23 eV, or 82% of r²SCAN+rVV10's value. RPBE, without dispersion, has the opposite sign to r²SCAN+rVV10."}, {"quantity": "reverse barrier", "definition": "The energy of saddle 2 less that of the path's end. It's the largest such rise on the way back from the path's end.", "eV": {"r²SCAN+rVV10": 0.18, "HSE06-D3(BJ)": 0.22, "rev-vdW-DF2": 0.14, "RPBE": 0.09, "ωB97M-V": 0.19}, "agreement": "The slab's 4 methods with dispersion span 0.08 eV, or 44% of r²SCAN+rVV10's value.", "zero_point_term_to_add_eV": {"r²SCAN+rVV10": -0.01}}, {"quantity": "largest rise", "definition": "Each method's own largest rise from one state to a later one, between the reactants and the products, among the path's states that it calculated. In r²SCAN+rVV10 it's from the adsorbed complex to the products apart.", "eV": {"r²SCAN+rVV10": 1.73, "HSE06-D3(BJ)": 1.6, "rev-vdW-DF2": 1.31, "RPBE": 0.84, "ωB97M-V": 1.62}, "agreement": "The slab's 4 methods with dispersion span 0.42 eV, or 24% of r²SCAN+rVV10's value."}, {"quantity": "adsorption energy", "definition": "The energy of the adsorbed complex less that of the reactants apart. It's negative where the gas binds, before it reacts. The whole face wasn't searched.", "eV": {"r²SCAN+rVV10": -1.04, "HSE06-D3(BJ)": -0.97, "rev-vdW-DF2": -0.72, "RPBE": 0.28, "ωB97M-V": -0.98}, "agreement": "The slab's 4 methods with dispersion agree on the sign, and span 0.32 eV, or 31% of r²SCAN+rVV10's value. RPBE, without dispersion, has the opposite sign to r²SCAN+rVV10."}, {"quantity": "reaction energy", "definition": "The energy of the products apart less that of the reactants apart. It's negative where the step releases energy. The surface after was relaxed from this path's end, and may not be in its lowest form.", "eV": {"r²SCAN+rVV10": 0.69, "HSE06-D3(BJ)": 0.63, "rev-vdW-DF2": 0.59, "RPBE": 0.67, "ωB97M-V": 0.64}, "agreement": "The slab's 4 methods with dispersion agree on the sign, and span 0.10 eV, or 14% of r²SCAN+rVV10's value. RPBE, without dispersion, has the same sign as r²SCAN+rVV10."}, {"quantity": "reaction energy before anything leaves", "definition": "The energy of the path's end less that of the reactants apart.", "eV": {"r²SCAN+rVV10": -0.46, "HSE06-D3(BJ)": -0.39, "rev-vdW-DF2": -0.19, "RPBE": 0.74, "ωB97M-V": -0.45}, "agreement": "The slab's 4 methods with dispersion agree on the sign, and span 0.27 eV, or 59% of r²SCAN+rVV10's value. RPBE, without dispersion, has the opposite sign to r²SCAN+rVV10."}, {"quantity": "desorption energy of what leaves", "definition": "The energy of the products apart less that of the path's end. It includes the surface's relaxation afterwards, and no barrier to it was searched for.", "eV": {"r²SCAN+rVV10": 1.15, "HSE06-D3(BJ)": 1.02, "rev-vdW-DF2": 0.79, "RPBE": -0.07, "ωB97M-V": 1.1}, "agreement": "The slab's 4 methods with dispersion agree on the sign, and span 0.36 eV, or 31% of r²SCAN+rVV10's value. RPBE, without dispersion, has the opposite sign to r²SCAN+rVV10."}, {"quantity": "energy of the deepest bound state that a separate search found", "definition": "From the reactants apart. The potential proposed it, and DFT relaxed it. The way into it wasn't calculated. In it the exchange is done, and the molecule that is to leave is still adsorbed. It has the bonds Al17–C106 1.94, Al19–F99 1.78, F99–Zn105 1.94 and Zn105–C113 1.92 Å.", "eV": {"r²SCAN+rVV10": -1.54, "HSE06-D3(BJ)": -1.46, "rev-vdW-DF2": -1.23, "RPBE": -0.25, "ωB97M-V": -1.52}, "agreement": "The slab's 4 methods with dispersion agree on the sign, and span 0.31 eV, or 20% of r²SCAN+rVV10's value. RPBE, without dispersion, has the same sign as r²SCAN+rVV10."}, {"quantity": "rise from that state", "definition": "The energy of the leaving gas and the surface after the step, less that state's. It is the leaving molecule's desorption (with any later settling of the surface), after the exchange, from the most strongly bound state that a separate search found. It matters only if the molecule reaches that state. The other values count from the path's own states.", "eV": {"r²SCAN+rVV10": 2.23, "HSE06-D3(BJ)": 2.09, "rev-vdW-DF2": 1.82, "RPBE": 0.92, "ωB97M-V": 2.16}, "agreement": "The slab's 4 methods with dispersion span 0.41 eV, or 18% of r²SCAN+rVV10's value."}], "rate_constants": {"about": "log₁₀ of rates in s⁻¹ over one saddle at one site, by harmonic transition-state theory. Each takes its method's energies, and r²SCAN+rVV10's quantum vibrations of the atoms that the zero-point terms cover, with those under 50 cm⁻¹ raised to that. The spread is that of the methods with dispersion. It isn't the whole error, since tunnelling, other paths, anharmonic motion and the other atoms' entropy are left out. None is given where a barrier is too low for the theory, or from a molecule that the method binds by under 3kT. They haven't been checked against measurements, and aren't rates of growth or etching.", "tables": [{"of": "From the adsorbed complex over saddle 2. The molecule can desorb instead, so this doesn't rank gases by how readily they react. The products lie above this saddle, so the whole step can be far slower.", "rates": [{"celsius": 150, "log10_per_second": {"r²SCAN+rVV10": 3.6, "HSE06-D3(BJ)": 3.0, "rev-vdW-DF2": 4.6, "RPBE": null, "ωB97M-V": 4.1}, "spread_in_decades": 1.6}, {"celsius": 250, "log10_per_second": {"r²SCAN+rVV10": 5.3, "HSE06-D3(BJ)": 4.8, "rev-vdW-DF2": 6.1, "RPBE": null, "ωB97M-V": 5.7}, "spread_in_decades": 1.3}, {"celsius": 350, "log10_per_second": {"r²SCAN+rVV10": 6.4, "HSE06-D3(BJ)": 6.1, "rev-vdW-DF2": 7.1, "RPBE": null, "ωB97M-V": 6.8}, "spread_in_decades": 1.0}]}, {"of": "Backwards from the path's end over saddle 2. The molecule can desorb instead, so this doesn't rank gases by how readily they react.", "rates": [{"celsius": 150, "log10_per_second": {"r²SCAN+rVV10": 10.2, "HSE06-D3(BJ)": 9.6, "rev-vdW-DF2": 10.5, "RPBE": null, "ωB97M-V": 10.0}, "spread_in_decades": 0.9}, {"celsius": 250, "log10_per_second": {"r²SCAN+rVV10": 10.5, "HSE06-D3(BJ)": 10.1, "rev-vdW-DF2": 10.8, "RPBE": null, "ωB97M-V": 10.4}, "spread_in_decades": 0.7}, {"celsius": 350, "log10_per_second": {"r²SCAN+rVV10": 10.8, "HSE06-D3(BJ)": 10.4, "rev-vdW-DF2": 11.0, "RPBE": null, "ωB97M-V": 10.7}, "spread_in_decades": 0.6}]}]}, "states": {"about": "All of these are r²SCAN+rVV10's, unless a key names another method. An atom's number is its place in the cell, and a bonded neighbour is any atom within about 1.3 times the sum of the covalent radii, which at a saddle can be a mere contact. Energies count from the surface before the step, with any arriving gas far away. An imaginary wavenumber is from DFT's curvature along a direction that the optimiser's model gave, so its size is a lower limit. Stiff vibrations are the harmonic ones above 1300 cm⁻¹, of the atoms around the reacting bonds alone. A slab's gap and edges are those of the whole thin slab at its k-points, surface states and underside included, so they aren't the material's own. Where a molecule has no bound empty level, its LUMO is a state of its box. The dipole is the whole cell's, and is positive where its positive end is on top.", "in_order": [{"state": "the surface before the step", "is": "a minimum", "lengths_Å": {"F99–Al17": 1.64}, "bonded_neighbours_Å": {"Al17": "F99 1.64, F79 1.80, F37 1.80, F102 1.83, F95 1.86", "F99": "Al17 1.64"}, "bader_charges_e": {"Al17": 2.64, "F99": -0.86}, "gap_eV": {"r²SCAN+rVV10": 6.56, "HSE06-D3(BJ)": 7.94}, "band_edges_from_the_vacuum_eV": {"r²SCAN+rVV10": {"highest_filled": -9.36, "lowest_empty": -2.8}, "HSE06-D3(BJ)": {"highest_filled": -10.57, "lowest_empty": -2.63}}, "dipole_e_Å": 0.62}, {"state": "the arriving gas", "is": "a molecule of ZnC₄H₁₀", "lengths_Å": {"Zn105–C106": 1.93}, "bonded_neighbours_Å": {"Zn105": "C106 1.93, C113 1.93", "C106": "H108 1.10, H109 1.10, C107 1.53, Zn105 1.93"}, "bader_charges_e": {"Zn105": 0.78, "C106": -0.31}, "homo_lumo_gap_eV": {"r²SCAN+rVV10": 5.2, "HSE06-D3(BJ)": 5.56}}, {"state": "the adsorbed complex", "is": "a minimum off the path, the lowest that was found with the gas whole, which may lie at another site", "energy_eV": -1.04, "lengths_Å": {"Zn105–C106": 2.06, "C106–Al19": 2.18, "Zn105–Al19": 2.83}, "bonded_neighbours_Å": {"Al19": "F71 1.79, F27 1.81, F74 1.82, F58 1.83, F40 1.83, C106 2.18", "Zn105": "C113 1.92, C106 2.06, F40 2.26", "C106": "H108 1.10, H109 1.11, C107 1.54, Zn105 2.06, Al19 2.18"}, "bader_charges_e": {"Al19": 2.62, "Zn105": 0.94, "C106": -0.68, "sum over the atoms from the gas": 0.11}, "gap_eV": {"r²SCAN+rVV10": 5.04, "HSE06-D3(BJ)": 5.75}, "dipole_e_Å": 1.31, "other_bonds_since_the_reactants": "Al19–C106 and F40–Zn105 formed"}, {"state": "the path's start", "is": "a minimum", "energy_eV": -0.83, "lengths_Å": {"C106–Al17": 4.31, "Zn105–F99": 4.53, "Zn105–C106": 1.94, "F99–Al17": 1.64}, "other_bonds_since_the_reactants": "Al19–H117 formed"}, {"state": "saddle 1", "is": "a saddle", "energy_eV": -0.29, "lengths_Å": {"C106–Al17": 2.61, "Zn105–F99": 2.37, "Zn105–C106": 1.98, "F99–Al17": 1.69}, "angles_deg": {"Zn105–C106–Al17": 76, "F99–Al17–C106": 79, "C106–Zn105–F99": 81, "Al17–F99–Zn105": 89}, "imaginary_wavenumber_per_cm": 41, "bonded_neighbours_Å": {"Al17": "F99 1.69, F37 1.81, F79 1.82, F102 1.89, F95 1.91, Zn105 2.87", "F99": "Al17 1.69", "Zn105": "C113 1.93, C106 1.98, Al17 2.87", "C106": "H109 1.10, H108 1.10, C107 1.53, Zn105 1.98"}, "bader_charges_e": {"Al17": 2.63, "F99": -0.87, "Zn105": 0.89, "C106": -0.41}, "gap_eV": {"r²SCAN+rVV10": 4.14, "HSE06-D3(BJ)": 4.86}, "dipole_e_Å": 1.22}, {"state": "intermediate 1", "is": "a minimum", "energy_eV": -0.31, "lengths_Å": {"C106–Al17": 2.26, "Zn105–F99": 2.15, "Zn105–C106": 2.05, "F99–Al17": 1.73}}, {"state": "saddle 2", "is": "a saddle", "energy_eV": -0.28, "lengths_Å": {"C106–Al17": 2.05, "Zn105–F99": 1.91, "Zn105–C106": 2.39, "F99–Al17": 1.82}, "angles_deg": {"Zn105–C106–Al17": 76, "F99–Al17–C106": 89, "C106–Zn105–F99": 78, "Al17–F99–Zn105": 95}, "imaginary_wavenumber_per_cm": 31, "bonded_neighbours_Å": {"Al17": "F37 1.82, F99 1.82, F79 1.85, F102 1.99, F95 2.01, C106 2.05", "F99": "Al17 1.82, Zn105 1.91", "Zn105": "F99 1.91, C113 1.92, C106 2.39", "C106": "H109 1.10, H108 1.11, C107 1.54, Al17 2.05, Zn105 2.39"}, "bader_charges_e": {"Al17": 2.6, "F99": -0.83, "Zn105": 1.02, "C106": -0.65}, "gap_eV": {"r²SCAN+rVV10": 4.83, "HSE06-D3(BJ)": 5.66}, "dipole_e_Å": 1.55}, {"state": "the path's end", "is": "a minimum", "energy_eV": -0.46, "lengths_Å": {"C106–Al17": 1.95, "Zn105–F99": 1.89, "Zn105–C106": 3.7, "F99–Al17": 1.83}, "bonded_neighbours_Å": {"Al17": "F99 1.83, F102 1.86, F79 1.86, F37 1.88, C106 1.95", "F99": "Al17 1.83, Zn105 1.89", "Zn105": "F99 1.89, F31 2.15, C113 1.93", "C106": "H109 1.09, H108 1.10, C107 1.53, Al17 1.95"}, "bader_charges_e": {"Al17": 2.56, "F99": -0.82, "Zn105": 1.09, "C106": -0.64}, "gap_eV": {"r²SCAN+rVV10": 4.43, "HSE06-D3(BJ)": 5.37}, "dipole_e_Å": 1.62, "other_bonds_since_the_reactants": "F31–Zn105 formed, and Al17–F95 parted"}, {"state": "the surface after the step", "is": "a minimum", "lengths_Å": {"C106–Al17": 1.93}, "bonded_neighbours_Å": {"Al17": "F79 1.82, F37 1.83, F102 1.87, F95 1.90, C106 1.93", "C106": "H108 1.10, H109 1.10, C107 1.53, Al17 1.93"}, "bader_charges_e": {"Al17": 2.55, "C106": -0.7}, "gap_eV": {"r²SCAN+rVV10": 4.72, "HSE06-D3(BJ)": 5.6}, "band_edges_from_the_vacuum_eV": {"r²SCAN+rVV10": {"highest_filled": -7.1, "lowest_empty": -2.37}, "HSE06-D3(BJ)": {"highest_filled": -7.79, "lowest_empty": -2.19}}, "dipole_e_Å": 0.97}, {"state": "the leaving gas", "is": "a molecule of ZnC₂H₅F", "lengths_Å": {"Zn105–F99": 1.74}, "stiff_vibrations_per_cm": [1448, 3027, 3066], "bonded_neighbours_Å": {"F99": "Zn105 1.74", "Zn105": "F99 1.74, C113 1.90"}, "bader_charges_e": {"F99": -0.73, "Zn105": 0.99}, "homo_lumo_gap_eV": {"r²SCAN+rVV10": 6.21, "HSE06-D3(BJ)": 6.72}}]}, "structures": {"about": "Positions in Å of the reacting groups and the atoms that hold them, with the vacuum along +z. The minima and saddles are r²SCAN+rVV10's. The slab is periodic in its plane, so two bonded atoms may be printed a cell apart.", "the path's start": "Al17 8.90 16.95 15.01; Al19 14.77 16.69 14.22; F31 12.13 13.12 16.09; F37 7.12 16.94 14.74; F79 10.68 17.09 14.82; F95 8.90 18.79 14.82; F99 8.89 16.42 16.56; F102 8.97 15.67 13.70; Zn105 12.60 18.94 17.20; C106 10.94 19.93 17.35; C107 10.85 21.28 16.65; H108 10.77 20.05 18.43; H109 10.13 19.27 17.02; H110 11.03 21.19 15.58; H111 11.59 21.99 17.03; H112 9.87 21.75 16.79; C113 13.99 17.64 17.68; C114 14.41 16.44 16.83; H115 13.57 17.23 18.61; H116 14.88 18.18 17.99; H117 15.22 16.76 16.14; H118 13.57 15.96 16.31; H119 14.90 15.64 17.39", "saddle 1": "Al17 8.92 16.85 15.10; Al19 14.79 16.70 14.13; F31 12.05 13.01 16.10; F37 7.14 16.94 14.83; F79 10.71 17.05 14.84; F95 8.95 18.74 14.76; F99 9.02 15.51 16.12; F102 8.97 15.77 13.56; Zn105 10.48 16.73 17.52; C106 8.97 18.01 17.44; C107 9.41 19.47 17.62; H108 8.52 17.64 18.37; H109 8.09 17.98 16.78; H110 9.94 19.85 16.74; H111 10.10 19.56 18.46; H112 8.57 20.14 17.81; C113 12.07 15.81 18.11; C114 13.31 15.91 17.22; H115 11.81 14.75 18.23; H116 12.31 16.19 19.11; H117 13.58 16.95 17.00; H118 13.14 15.39 16.27; H119 14.18 15.43 17.69", "saddle 2": "Al17 8.92 16.83 15.21; Al19 14.81 16.69 14.12; F31 12.04 13.13 16.07; F37 7.15 16.89 14.82; F79 10.73 16.99 14.85; F95 8.95 18.78 14.76; F99 9.09 15.12 15.83; F102 8.98 15.81 13.50; Zn105 10.39 15.56 17.16; C106 8.99 17.51 17.14; C107 10.03 18.58 17.55; H108 8.84 16.82 18.00; H109 8.00 17.99 17.11; H110 10.10 19.35 16.78; H111 11.03 18.16 17.66; H112 9.78 19.06 18.49; C113 11.99 15.48 18.22; C114 13.24 15.91 17.45; H115 12.10 14.45 18.57; H116 11.84 16.12 19.10; H117 13.15 16.92 17.05; H118 13.43 15.22 16.63; H119 14.12 15.89 18.10", "the path's end": "Al17 8.87 16.41 15.30; Al19 14.75 16.72 14.16; F31 12.07 13.22 16.03; F37 7.11 16.68 14.69; F79 10.54 17.07 14.84; F95 9.04 19.43 14.89; F99 9.69 14.96 16.05; F102 8.94 15.48 13.70; Zn105 11.42 15.13 16.77; C106 8.44 17.31 16.98; C107 9.58 17.50 17.98; H108 7.63 16.74 17.46; H109 8.01 18.28 16.74; H110 10.43 18.02 17.53; H111 9.95 16.54 18.37; H112 9.29 18.08 18.86; C113 12.92 15.76 17.82; C114 14.02 16.53 17.10; H115 13.33 14.86 18.30; H116 12.50 16.38 18.61; H117 13.64 17.44 16.64; H118 14.50 15.89 16.34; H119 14.82 16.82 17.79", "the deeper bound state": "Al17 8.90 16.92 15.07; Al19 14.77 16.67 14.30; F37 7.11 16.95 14.74; F79 10.69 17.11 14.81; F95 8.90 18.80 14.82; F99 14.56 16.64 16.07; F102 8.97 15.66 13.70; Zn105 13.62 18.23 16.70; C106 8.88 16.27 16.90; C107 10.22 15.76 17.46; H108 8.13 15.47 16.96; H109 8.49 17.06 17.54; H110 10.98 16.54 17.45; H111 10.61 14.92 16.88; H112 10.13 15.41 18.49; C113 12.50 19.05 18.02; C114 11.19 19.60 17.46; H115 13.11 19.86 18.44; H116 12.32 18.32 18.81; H117 10.56 18.81 17.05; H118 11.38 20.33 16.66; H119 10.62 20.10 18.24"}, "notes_on_the_results": {"doubts": ["In the adsorbed complex, from which the barrier counts, the gas is bonded to Al19 and not to the reacting site. It binds there by 1.04 eV in r²SCAN+rVV10, so much of that value may be its release, and not the reaction's own barrier."]}, "run_times": ["search for a molecule's low forms with the learned potential OrbMol-v2, 2 runs (9 to 15 atoms): 17 to 43 s each on 8 vCPUs (AMD EPYC, Intel Xeon).", "search for the step's paths with the learned potential PET-MAD and D3(BJ) (119 atoms): 8,627 s on 16 vCPUs (Intel Xeon).", "r²SCAN+rVV10 relaxation, with the learned potential PET-MAD choosing the steps, 17 runs (104 to 119 atoms): 37 to 315 s each on 16 vCPUs (AMD EPYC, AMD EPYC 9755, Intel Xeon, Intel Xeon 6975P-C).", "r²SCAN+rVV10 single point, with a search for lower electronic states, 29 runs (104 to 119 atoms): 44 to 164 s each on 16 vCPUs (AMD EPYC, AMD EPYC 9755, Intel Xeon, Intel Xeon 6975P-C).", "r²SCAN+rVV10 relaxation of a molecule in the DFT code, with the learned potential PET-MAD choosing the steps, 3 runs (9 to 15 atoms): 20 to 74 s each on 8 vCPUs (AMD EPYC, AMD EPYC 9755, Intel Xeon).", "r²SCAN+rVV10 single point of a molecule in the DFT code, with a search for lower electronic states, 5 runs (9 to 15 atoms): 27 to 74 s each on 8 vCPUs (AMD EPYC, AMD EPYC 9755, Intel Xeon).", "r²SCAN+rVV10 search for saddles and their ends in the DFT code, with the learned potential PET-MAD choosing the steps, 2 runs (119 atoms): 1,225 to 3,338 s each on 16 vCPUs (AMD EPYC, Intel Xeon 6975P-C).", "rev-vdW-DF2 single point of a molecule in the DFT code, with a search for lower electronic states, 4 runs (9 to 15 atoms): 19 to 61 s each on 8 vCPUs (AMD EPYC, Intel Xeon).", "RPBE single point of a molecule in the DFT code, with a search for lower electronic states, 4 runs (9 to 15 atoms): 13 to 46 s each on 8 vCPUs (AMD EPYC, AMD EPYC 9755, Intel Xeon).", "HSE06-D3(BJ) single point of a molecule in the DFT code, with a search for lower electronic states, 2 runs (9 to 15 atoms): 32 to 109 s each on 8 vCPUs (AMD EPYC 9755, Intel Xeon).", "ωB97M-V single point of a molecule in the DFT code, with a search for lower electronic states, 2 runs (9 to 15 atoms): 138 to 236 s each on 8 vCPUs (AMD EPYC 9755, Intel Xeon).", "rev-vdW-DF2 single point, with a search for lower electronic states, 5 runs (104 to 119 atoms): 31 to 259 s each on 16 vCPUs (AMD EPYC, AMD EPYC 9755, Intel Xeon).", "RPBE single point, with a search for lower electronic states, 5 runs (104 to 119 atoms): 21 to 57 s each on 16 vCPUs (AMD EPYC, AMD EPYC 9755).", "HSE06-D3(BJ) single point, with a search for lower electronic states, 2 runs (104 to 110 atoms): 155 to 393 s each on 16 vCPUs (AMD EPYC, Intel Xeon).", "ωB97M-V single point, with a search for lower electronic states, 2 runs (104 to 110 atoms): 668 to 1,062 s each on 16 vCPUs (AMD EPYC, Intel Xeon).", "rev-vdW-DF2 single points on 5 structures in the DFT code, with a search for lower electronic states, 2 runs (119 atoms): 190 to 313 s each on 16 vCPUs (AMD EPYC, Intel Xeon 6975P-C).", "RPBE single points on 5 structures in the DFT code, with a search for lower electronic states, 2 runs (119 atoms): 247 to 256 s each on 16 vCPUs (AMD EPYC 9755, Intel Xeon 6975P-C).", "HSE06-D3(BJ) single points on 5 structures in the DFT code, with a search for lower electronic states, 2 runs (119 atoms): 67 s each on one H100.", "ωB97M-V single points on 5 structures in the DFT code, with a search for lower electronic states, 2 runs (119 atoms): 132 to 153 s each on one H100.", "r²SCAN+rVV10 force constants by finite differences in the DFT code, 11 runs (104 to 119 atoms): 493 to 1,664 s each on 16 vCPUs (AMD EPYC, AMD EPYC 9755, Intel Xeon, Intel Xeon 6975P-C).", "r²SCAN+rVV10 force constants by finite differences in the DFT code, 3 runs (9 to 15 atoms): 224 to 978 s each on 8 vCPUs (Intel Xeon, Intel Xeon 6975P-C).", "search for bound states with the learned potential PET-MAD and D3(BJ), 2 runs (119 atoms): 297 to 344 s each on 16 vCPUs (AMD EPYC, Intel Xeon).", "HSE06-D3(BJ) single point, with a search for lower electronic states, 2 runs (119 atoms): 15 to 16 s each on one H100.", "ωB97M-V single point, with a search for lower electronic states, 2 runs (119 atoms): 27 to 31 s each on one H100.", "HSE06-D3(BJ) single point, with a search for lower electronic states (104 atoms): 11 s on one H200.", "ωB97M-V single point, with a search for lower electronic states (104 atoms): 33 s on one H200.", "search for low forms with the learned potential PET-MAD and D3(BJ) (110 atoms): 1,023 s on 16 vCPUs (Intel Xeon).", "r²SCAN+rVV10 relaxation of a molecule in the DFT code, with the learned potential OrbMol-v2 choosing the steps, 2 runs (9 to 15 atoms): 21 s each on 16 vCPUs (AMD EPYC).", "HSE06-D3(BJ) single point of a molecule in the DFT code, with a search for lower electronic states, 2 runs (9 to 15 atoms): 10 to 13 s each on one H200.", "ωB97M-V single point of a molecule in the DFT code, with a search for lower electronic states, 2 runs (9 to 15 atoms): 15 to 20 s each on one H200."]}